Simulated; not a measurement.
{"formula": "K2CuInCl6", "space_group": "Fm-3m", "property": "band gap", "method": {"name": "HSE06, without phonons or spin–orbit coupling, but for the values that name the coupling", "program": "dft", "known_error": "In our tests on 80 compounds of Cu or Ag, HSE06 missed the measured gap by 0.35 eV on average, and was usually too narrow."}, "notes": ["The change that spin–orbit coupling makes to the gap is from HSE06 made self-consistent with it.", "The remaining notes are on the crystal's structure and ground state.", "r²SCAN binds monovalent Cu in halides too weakly against divalent Cu and the metal, by 0.3 to 0.5 eV for each Cu atom in our tests against measurement. So it makes the real CuCl, CuBr and CuI unstable, and halides with less Cu too stable."], "structure": {"cell": {"a": 9.966}, "sites": [["K", "8c", 0.25, 0.25, 0.25], ["Cu", "4a", 0, 0, 0], ["In", "4b", 0.5, 0.5, 0.5], ["Cl", "24e", 0.2467, 0, 0]], "relaxed_in": "r²SCAN+rVV10", "starting_structure": "a calculated one from the Open Quantum Materials Database"}, "values": {"band_gap_eV": 1.26, "gap_type": "direct", "valence_top_at": "Γ", "conduction_bottom_at": "Γ", "least_direct_gap_eV": 1.26, "band_gap_with_spin_orbit_eV": 1.25, "least_direct_gap_with_spin_orbit_eV": 1.25}, "ground_state": {"method": "r²SCAN+rVV10", "program": "dft", "energy_above_hull_meV_per_atom": 36, "band_gap_eV": 0.12, "magnetic_order": "none"}, "run_times": {"this_property": ["HSE06 single point (10 atoms, 4×4×4 k-mesh): 16 s on 16 vCPUs (Intel Xeon).", "r²SCAN+SOC single point with band energies (10 atoms, 4×4×4 k-mesh, with a search for the band edges over many further k-points): 8 s on 16 vCPUs (Intel Xeon).", "HSE06+SOC single point (10 atoms, 4×4×4 k-mesh): 1.7 min on 16 vCPUs (Intel Xeon).", "r²SCAN single point, 2 runs (10 atoms): 5 s (4×4×4 k-mesh) and 6 s (6×6×6 k-mesh) on 4 vCPUs.", "r²SCAN single point with band energies, 2 runs (10 atoms, 5×5×5 k-mesh): 7 s (bands at 2 k-points) and 9 s (bands at 29 k-points) on 4 vCPUs (Intel Xeon).", "Together these used 36 vCPU-minutes."]}}